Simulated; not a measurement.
{"series": "Guests on Bi's site in Bi2Se3 (R-3m)", "what_changes": "the guest", "about": "These values are gathered from the members' own records, and the series may have further members that aren't given here. A pair of members is compared in the methods that have both. The methods disagree on it if two put it in opposite orders, each by more than any stated margin, and it's otherwise too close to tell if one is within that margin. Signs are counted likewise. A percentage is null where the mean size is within the margin. Agreement between methods doesn't show that they're right.", "quantities": [{"quantity": "the donor level, at which it stops being positive, in eV below the conduction-band bottom", "methods_and_checks": ["Each member is one guest atom in a supercell at one k-point, corrected for the cell's size, and usually by a larger cell in r²SCAN, which in narrow gaps has four. With VASP its structures were searched for in PBEsol and relaxed in r²SCAN, with rVV10 where that is named. The hybrids HSE06 and DD-RSH-CAM, in our DFT code, start mainly from those and from each other's, and r²SCAN's levels are set against HSE06's band edges, so the three aren't independent. Spin–orbit coupling is left out. Where an element has several sites, members may be on different ones. A value that isn't settled is left out, and the members' own records have further doubts. On 104 measured levels r²SCAN was 14% of the gap off on average, which passed our mark. It missed on 3d metals on a site and in Ge. On 105 measured levels HSE06 was 13% of the gap off on average, which passed our mark. It missed on 3d metals on a site, on interstitials and in Ge. On 98 measured levels DD-RSH-CAM was 16% of the gap off on average, which passed our mark. It missed on 3d metals on a site, on interstitials, in Ge, on single acceptors, on interstitial hydrogen and on 3d metals. The tests of the method as it's run here weren't blind: the calculation, and our rules for which values count, were refined after results on those cases had been seen, though nothing was fitted to them. In earlier blind tests against measurement, all three passed our mark on hydrogen and missed it on single donors, and r²SCAN passed it on 3d metals and missed it on single acceptors. A level in the gap is never negative, so the tally of signs says nothing here."], "members": [{"member": "Li", "note": "It is (+2/−2) in HSE06. None was found in r²SCAN+rVV10 and DD-RSH-CAM.", "HSE06": 0.78}, {"member": "Be", "note": "It is (+1/−1) in HSE06 and DD-RSH-CAM. None was found in r²SCAN+rVV10.", "HSE06": 0.7, "DD-RSH-CAM": 0.71}, {"member": "B", "note": "None is counted, though there may be one, in each method."}, {"member": "C", "note": "A hydrogen-like model gives it in each method.", "r²SCAN+rVV10": 0.0, "HSE06": 0.0, "DD-RSH-CAM": 0.0}, {"member": "Na", "note": "It is (+2/−2) in HSE06. None was found in r²SCAN+rVV10 and DD-RSH-CAM.", "HSE06": 0.81}, {"member": "Mg", "note": "None was found in each method."}, {"member": "Al", "note": "None is counted, though there may be one, in each method."}, {"member": "Si", "note": "A hydrogen-like model gives it in each method.", "r²SCAN+rVV10": 0.0, "HSE06": 0.0, "DD-RSH-CAM": 0.0}, {"member": "P", "note": "It is (+2/0) in HSE06. None was found in r²SCAN+rVV10 and DD-RSH-CAM.", "HSE06": 0.76}, {"member": "K", "note": "None is counted, though there may be one, in each method."}, {"member": "Ca", "note": "None was found in each method."}, {"member": "Sc", "note": "None was found in each method."}, {"member": "Ti", "note": "A hydrogen-like model gives it in r²SCAN+rVV10.", "r²SCAN+rVV10": 0.0, "HSE06": 0.3, "DD-RSH-CAM": 0.48}, {"member": "V", "note": "None was found in HSE06 and DD-RSH-CAM.", "r²SCAN+rVV10": 0.71}, {"member": "Cr", "note": "None was found in HSE06 and DD-RSH-CAM. None is counted, though there may be one, in r²SCAN+rVV10."}, {"member": "Mn", "note": "None is counted, though there may be one, in HSE06 and DD-RSH-CAM.", "r²SCAN+rVV10": 0.79}, {"member": "Fe", "note": "None was found in HSE06 and DD-RSH-CAM. None is counted, though there may be one, in r²SCAN+rVV10."}, {"member": "Co", "note": "None was found in r²SCAN+rVV10. None is counted, though there may be one, in HSE06 and DD-RSH-CAM."}, {"member": "Ni", "note": "None is counted, though there may be one, in each method."}, {"member": "Cu", "note": "None is counted, though there may be one, in each method."}, {"member": "Zn", "note": "None was found in each method."}, {"member": "Ga", "note": "None is counted, though there may be one, in each method."}, {"member": "Ge", "note": "It is (+1/−1) in each method.", "r²SCAN+rVV10": 0.57, "HSE06": 0.47, "DD-RSH-CAM": 0.46}, {"member": "As", "note": "None was found in each method."}, {"member": "Sr", "note": "None was found in each method."}, {"member": "Y", "note": "None was found in each method."}, {"member": "Zr", "note": "A hydrogen-like model gives it in each method.", "r²SCAN+rVV10": 0.0, "HSE06": 0.0, "DD-RSH-CAM": 0.0}, {"member": "Mo", "note": "None was found in DD-RSH-CAM.", "r²SCAN+rVV10": 0.59, "HSE06": 0.7}, {"member": "Rh", "note": "None was found in each method."}, {"member": "Pd", "r²SCAN+rVV10": 0.5, "HSE06": 0.54, "DD-RSH-CAM": 0.63}, {"member": "Ag", "note": "None is counted, though there may be one, in each method."}, {"member": "In", "note": "None is counted, though there may be one, in each method."}, {"member": "Sn", "note": "It is (+1/−1) in each method.", "r²SCAN+rVV10": 0.34, "HSE06": 0.31, "DD-RSH-CAM": 0.29}, {"member": "Sb", "note": "None was found in each method."}, {"member": "Ba", "note": "It is (+1/−1) in HSE06. None was found in r²SCAN+rVV10 and DD-RSH-CAM.", "HSE06": 0.76}, {"member": "La", "note": "None was found in each method."}, {"member": "Ce", "note": "It rests on a trapped carrier's orbital in r²SCAN+rVV10. None is counted, though there may be one, in HSE06 and DD-RSH-CAM.", "r²SCAN+rVV10": 0.65}, {"member": "Gd", "note": "None was found in each method. Its 4f electrons are held in the core."}, {"member": "Er", "note": "None was found in each method. Its 4f electrons are held in the core."}, {"member": "Hf", "note": "A hydrogen-like model gives it in each method.", "r²SCAN+rVV10": 0.0, "HSE06": 0.0, "DD-RSH-CAM": 0.0}, {"member": "Ta", "note": "A hydrogen-like model gives it in each method.", "r²SCAN+rVV10": 0.0, "HSE06": 0.0, "DD-RSH-CAM": 0.0}, {"member": "Ir", "note": "None was found in HSE06 and DD-RSH-CAM.", "r²SCAN+rVV10": 0.74}, {"member": "Pt", "note": "It is (+1/−1) in each method.", "r²SCAN+rVV10": 0.08, "HSE06": 0.12, "DD-RSH-CAM": 0.18}, {"member": "Au", "note": "It is (+2/0) in r²SCAN+rVV10. It is (+2/−2) in HSE06. It isn't settled in DD-RSH-CAM.", "r²SCAN+rVV10": 0.59, "HSE06": 0.54}, {"member": "Pb", "note": "It is (+1/−1) in HSE06. None was found in r²SCAN+rVV10 and DD-RSH-CAM.", "HSE06": 0.8}], "agreement": {"margin": 0.05, "all methods": {"on_each_member's_sign": {"agree": 7, "disagree": 0, "too_close_to_tell": 6}, "on_each_pair's_order": {"agree": 53, "disagree": 3, "too_close_to_tell": 20}}, "r²SCAN+rVV10 against HSE06": {"on_each_member's_sign": {"agree": 6, "disagree": 0, "too_close_to_tell": 6}, "on_each_pair's_order": {"agree": 44, "disagree": 2, "too_close_to_tell": 20}, "mean_difference": -0.0258, "mean_absolute_difference_as_percent_of_the_mean_size": 22.5, "mean_absolute_difference_in_changes_between_members_as_percent_of_their_mean_size": 33.0}, "DD-RSH-CAM against HSE06": {"on_each_member's_sign": {"agree": 6, "disagree": 0, "too_close_to_tell": 5}, "on_each_pair's_order": {"agree": 43, "disagree": 0, "too_close_to_tell": 12}, "mean_difference": 0.0282, "mean_absolute_difference_as_percent_of_the_mean_size": 15.2, "mean_absolute_difference_in_changes_between_members_as_percent_of_their_mean_size": 20.0}}}, {"quantity": "the acceptor level, at which it turns negative, in eV above the valence-band top", "methods_and_checks": ["Each member is one guest atom in a supercell at one k-point, corrected for the cell's size, and usually by a larger cell in r²SCAN, which in narrow gaps has four. With VASP its structures were searched for in PBEsol and relaxed in r²SCAN, with rVV10 where that is named. The hybrids HSE06 and DD-RSH-CAM, in our DFT code, start mainly from those and from each other's, and r²SCAN's levels are set against HSE06's band edges, so the three aren't independent. Spin–orbit coupling is left out. Where an element has several sites, members may be on different ones. A value that isn't settled is left out, and the members' own records have further doubts. On 104 measured levels r²SCAN was 14% of the gap off on average, which passed our mark. It missed on 3d metals on a site and in Ge. On 105 measured levels HSE06 was 13% of the gap off on average, which passed our mark. It missed on 3d metals on a site, on interstitials and in Ge. On 98 measured levels DD-RSH-CAM was 16% of the gap off on average, which passed our mark. It missed on 3d metals on a site, on interstitials, in Ge, on single acceptors, on interstitial hydrogen and on 3d metals. The tests of the method as it's run here weren't blind: the calculation, and our rules for which values count, were refined after results on those cases had been seen, though nothing was fitted to them. In earlier blind tests against measurement, all three passed our mark on hydrogen and missed it on single donors, and r²SCAN passed it on 3d metals and missed it on single acceptors. A level in the gap is never negative, so the tally of signs says nothing here."], "members": [{"member": "Li", "note": "It is (+2/−2) in HSE06. A hydrogen-like model gives it in r²SCAN+rVV10 and DD-RSH-CAM.", "r²SCAN+rVV10": 0.0, "HSE06": 0.05, "DD-RSH-CAM": 0.0}, {"member": "Be", "note": "It is (+1/−1) in HSE06 and DD-RSH-CAM. A hydrogen-like model gives it in r²SCAN+rVV10.", "r²SCAN+rVV10": 0.0, "HSE06": 0.14, "DD-RSH-CAM": 0.04}, {"member": "B", "note": "None is counted, though there may be one, in each method."}, {"member": "C", "note": "None was found in each method."}, {"member": "Na", "note": "It is (+2/−2) in HSE06. A hydrogen-like model gives it in r²SCAN+rVV10 and DD-RSH-CAM.", "r²SCAN+rVV10": 0.0, "HSE06": 0.03, "DD-RSH-CAM": 0.0}, {"member": "Mg", "note": "A hydrogen-like model gives it in each method.", "r²SCAN+rVV10": 0.0, "HSE06": 0.0, "DD-RSH-CAM": 0.0}, {"member": "Al", "note": "None is counted, though there may be one, in each method."}, {"member": "Si", "note": "None was found in each method."}, {"member": "P", "note": "None was found in r²SCAN+rVV10 and DD-RSH-CAM. None is counted, though there may be one, in HSE06."}, {"member": "K", "note": "It is (0/−2) in each method.", "r²SCAN+rVV10": 0.09, "HSE06": 0.22, "DD-RSH-CAM": 0.14}, {"member": "Ca", "note": "A hydrogen-like model gives it in each method.", "r²SCAN+rVV10": 0.0, "HSE06": 0.0, "DD-RSH-CAM": 0.0}, {"member": "Sc", "note": "None was found in each method."}, {"member": "Ti", "note": "None is counted, though there may be one, in each method."}, {"member": "V", "r²SCAN+rVV10": 0.62, "HSE06": 0.55, "DD-RSH-CAM": 0.28}, {"member": "Cr", "note": "None was found in HSE06. None is counted, though there may be one, in r²SCAN+rVV10.", "DD-RSH-CAM": 0.49}, {"member": "Mn", "note": "It isn't settled in HSE06 and DD-RSH-CAM.", "r²SCAN+rVV10": 0.1}, {"member": "Fe", "r²SCAN+rVV10": 0.59, "HSE06": 0.21, "DD-RSH-CAM": 0.15}, {"member": "Co", "note": "It isn't settled in HSE06 and DD-RSH-CAM.", "r²SCAN+rVV10": 0.06}, {"member": "Zn", "note": "A hydrogen-like model gives it in each method.", "r²SCAN+rVV10": 0.0, "HSE06": 0.0, "DD-RSH-CAM": 0.0}, {"member": "Ga", "note": "None is counted, though there may be one, in each method."}, {"member": "Ge", "note": "It is (+1/−1) in each method.", "r²SCAN+rVV10": 0.24, "HSE06": 0.37, "DD-RSH-CAM": 0.28}, {"member": "As", "note": "None was found in each method."}, {"member": "Sr", "note": "A hydrogen-like model gives it in each method.", "r²SCAN+rVV10": 0.0, "HSE06": 0.0, "DD-RSH-CAM": 0.0}, {"member": "Y", "note": "None was found in each method."}, {"member": "Zr", "note": "None is counted, though there may be one, in each method."}, {"member": "Nb", "note": "None is counted, though there may be one, in each method."}, {"member": "Mo", "note": "None was found in each method."}, {"member": "Rh", "note": "None was found in each method."}, {"member": "Pd", "r²SCAN+rVV10": 0.51, "HSE06": 0.38, "DD-RSH-CAM": 0.26}, {"member": "Ag", "note": "A hydrogen-like model gives it in HSE06 and DD-RSH-CAM. It isn't settled in r²SCAN+rVV10.", "HSE06": 0.0, "DD-RSH-CAM": 0.0}, {"member": "In", "note": "None is counted, though there may be one, in each method."}, {"member": "Sn", "note": "It is (+1/−1) in each method.", "r²SCAN+rVV10": 0.47, "HSE06": 0.53, "DD-RSH-CAM": 0.45}, {"member": "Sb", "note": "None was found in each method."}, {"member": "Ba", "note": "It is (+1/−1) in HSE06. A hydrogen-like model gives it in r²SCAN+rVV10 and DD-RSH-CAM.", "r²SCAN+rVV10": 0.0, "HSE06": 0.08, "DD-RSH-CAM": 0.0}, {"member": "La", "note": "None was found in each method."}, {"member": "Ce", "note": "None is counted, though there may be one, in each method."}, {"member": "Gd", "note": "None was found in each method. Its 4f electrons are held in the core."}, {"member": "Er", "note": "None was found in each method. Its 4f electrons are held in the core."}, {"member": "Hf", "note": "None is counted, though there may be one, in each method."}, {"member": "Ta", "note": "None is counted, though there may be one, in each method."}, {"member": "Re", "note": "None is counted, though there may be one, in each method."}, {"member": "Ir", "note": "None was found in each method."}, {"member": "Pt", "note": "It is (+1/−1) in each method.", "r²SCAN+rVV10": 0.73, "HSE06": 0.71, "DD-RSH-CAM": 0.56}, {"member": "Au", "note": "It is (0/−2) in r²SCAN+rVV10. It is (+2/−2) in HSE06. It isn't settled in DD-RSH-CAM.", "r²SCAN+rVV10": 0.26, "HSE06": 0.3}, {"member": "Pb", "note": "It is (+1/−1) in HSE06. A hydrogen-like model gives it in r²SCAN+rVV10 and DD-RSH-CAM.", "r²SCAN+rVV10": 0.0, "HSE06": 0.03, "DD-RSH-CAM": 0.0}], "agreement": {"margin": 0.05, "all methods": {"on_each_member's_sign": {"agree": 8, "disagree": 0, "too_close_to_tell": 10}, "on_each_pair's_order": {"agree": 95, "disagree": 5, "too_close_to_tell": 52}}, "HSE06 against r²SCAN+rVV10": {"on_each_member's_sign": {"agree": 8, "disagree": 0, "too_close_to_tell": 9}, "on_each_pair's_order": {"agree": 90, "disagree": 4, "too_close_to_tell": 42}, "mean_difference": 0.00529, "mean_absolute_difference_as_percent_of_the_mean_size": 36.8, "mean_absolute_difference_in_changes_between_members_as_percent_of_their_mean_size": 41.9}, "DD-RSH-CAM against r²SCAN+rVV10": {"on_each_member's_sign": {"agree": 7, "disagree": 0, "too_close_to_tell": 9}, "on_each_pair's_order": {"agree": 74, "disagree": 4, "too_close_to_tell": 42}, "mean_difference": -0.0681, "mean_absolute_difference_as_percent_of_the_mean_size": 41.5, "mean_absolute_difference_in_changes_between_members_as_percent_of_their_mean_size": 49.2}}}, {"quantity": "formation energy from the elements at 0 K, with the Fermi level in mid-gap, in eV", "methods_and_checks": ["The guest comes from its element at 0 K, and any atom that it replaces returns to its own, so no compound limits their chemical potentials. The Fermi level is in the middle of HSE06's gap, and each method has its own lowest charge there. The elements have r²SCAN's structures and magnetic orders in each method, but for weak moments and moves worth under 0.05 eV, and any change that r²SCAN found in a larger supercell is added in each. Unless it's noted otherwise, the r²SCAN and rev-vdW-DF2 values are VASP's, shifted by our DFT code's difference from it on single points in r²SCAN. The HSE06 value comes from the same code and supercells as its levels, with no dispersion forces. The rev-vdW-DF2 value comes from single points in VASP on r²SCAN's structures and spins, at each charge within 0.5 eV of the lowest in r²SCAN. HSE06's and rev-vdW-DF2's formation energies haven't been checked against measurements."], "members": [{"member": "Li", "r²SCAN+rVV10": -0.62, "HSE06": -0.65, "rev-vdW-DF2": -0.4}, {"member": "Be", "r²SCAN+rVV10": 0.2, "HSE06": 0.08, "rev-vdW-DF2": 0.31}, {"member": "B", "r²SCAN+rVV10": 1.64, "HSE06": 1.43, "rev-vdW-DF2": 1.7}, {"member": "C", "r²SCAN+rVV10": 4.25, "HSE06": 3.98, "rev-vdW-DF2": 4.11}, {"member": "Na", "r²SCAN+rVV10": -0.68, "HSE06": -0.58, "rev-vdW-DF2": -0.35}, {"member": "Mg", "r²SCAN+rVV10": -1.55, "HSE06": -1.59, "rev-vdW-DF2": -1.34}, {"member": "Al", "r²SCAN+rVV10": -0.83, "HSE06": -1.06, "rev-vdW-DF2": -0.82}, {"member": "Si", "r²SCAN+rVV10": 0.65, "HSE06": 0.34, "rev-vdW-DF2": 0.68}, {"member": "P", "r²SCAN+rVV10": 1.3, "HSE06": 1.14, "rev-vdW-DF2": 1.09}, {"member": "K", "r²SCAN+rVV10": -0.64, "HSE06": -0.43, "rev-vdW-DF2": -0.36}, {"member": "Ca", "r²SCAN+rVV10": -3.22, "HSE06": -3.12, "rev-vdW-DF2": -2.81}, {"member": "Sc", "note": "HSE06's value rests on elemental Sc, and a hybrid is poorly suited to a metal with partly filled d bands.", "r²SCAN+rVV10": -3.61, "HSE06": -3.81, "rev-vdW-DF2": -3.2}, {"member": "Ti", "note": "HSE06's value rests on elemental Ti, and a hybrid is poorly suited to a metal with partly filled d bands.", "r²SCAN+rVV10": -2.13, "HSE06": -2.35, "rev-vdW-DF2": -1.9}, {"member": "V", "note": "The charge in mid-gap is 0 in r²SCAN+rVV10, 0 in HSE06, +1 in rev-vdW-DF2. HSE06's value rests on elemental V, and a hybrid is poorly suited to a metal with partly filled d bands.", "r²SCAN+rVV10": -0.73, "HSE06": -1.62, "rev-vdW-DF2": -0.11}, {"member": "Cr", "note": "HSE06's value rests on elemental Cr, and a hybrid is poorly suited to a magnetic metal.", "r²SCAN+rVV10": -0.44, "HSE06": -0.81, "rev-vdW-DF2": 0.08}, {"member": "Mn", "r²SCAN+rVV10": -0.55, "rev-vdW-DF2": 0.33}, {"member": "Fe", "note": "The charge in mid-gap is 0 in r²SCAN+rVV10, −1 in HSE06, 0 in rev-vdW-DF2. HSE06's value rests on elemental Fe, and a hybrid is poorly suited to a magnetic metal.", "r²SCAN+rVV10": 0.9, "HSE06": 0.01, "rev-vdW-DF2": 1.2}, {"member": "Co", "note": "The charge in mid-gap is −1 in r²SCAN+rVV10, 0 in rev-vdW-DF2.", "r²SCAN+rVV10": 1.25, "rev-vdW-DF2": 1.51}, {"member": "Ni", "r²SCAN+rVV10": 1.15, "rev-vdW-DF2": 1.6}, {"member": "Cu", "r²SCAN+rVV10": 1.41, "HSE06": 1.03, "rev-vdW-DF2": 1.51}, {"member": "Zn", "r²SCAN+rVV10": 0.07, "HSE06": -0.16, "rev-vdW-DF2": 0.25}, {"member": "Ga", "r²SCAN+rVV10": 0.03, "HSE06": -0.19, "rev-vdW-DF2": 0.12}, {"member": "Ge", "r²SCAN+rVV10": 0.9, "HSE06": 0.8, "rev-vdW-DF2": 0.56}, {"member": "As", "r²SCAN+rVV10": 0.91, "HSE06": 0.78, "rev-vdW-DF2": 0.64}, {"member": "Sr", "r²SCAN+rVV10": -3.21, "HSE06": -3.09, "rev-vdW-DF2": -2.77}, {"member": "Y", "note": "HSE06's value rests on elemental Y, and a hybrid is poorly suited to a metal with partly filled d bands.", "r²SCAN+rVV10": -4.22, "HSE06": -4.34, "rev-vdW-DF2": -3.72}, {"member": "Zr", "note": "HSE06's value rests on elemental Zr, and a hybrid is poorly suited to a metal with partly filled d bands.", "r²SCAN+rVV10": -3.2, "HSE06": -3.41, "rev-vdW-DF2": -2.8}, {"member": "Nb", "note": "HSE06's value rests on elemental Nb, and a hybrid is poorly suited to a metal with partly filled d bands.", "r²SCAN+rVV10": -0.98, "HSE06": -1.24, "rev-vdW-DF2": -0.82}, {"member": "Mo", "note": "The charge in mid-gap is 0 in r²SCAN+rVV10, 0 in HSE06, +1 in rev-vdW-DF2. HSE06's value rests on elemental Mo, and a hybrid is poorly suited to a metal with partly filled d bands.", "r²SCAN+rVV10": 0.51, "HSE06": 0.09, "rev-vdW-DF2": 1.0}, {"member": "Rh", "note": "HSE06's value rests on elemental Rh, and a hybrid is poorly suited to a metal with partly filled d bands.", "r²SCAN+rVV10": 0.75, "HSE06": 0.06, "rev-vdW-DF2": 0.77}, {"member": "Pd", "note": "The charge in mid-gap is 0 in r²SCAN+rVV10, −1 in HSE06, +1 in rev-vdW-DF2. HSE06's value rests on elemental Pd, and a hybrid is poorly suited to a metal with partly filled d bands.", "r²SCAN+rVV10": 1.42, "HSE06": 1.02, "rev-vdW-DF2": 1.28}, {"member": "Ag", "r²SCAN+rVV10": 1.35, "HSE06": 1.11, "rev-vdW-DF2": 1.46}, {"member": "In", "r²SCAN+rVV10": -0.47, "HSE06": -0.47, "rev-vdW-DF2": -0.2}, {"member": "Sn", "r²SCAN+rVV10": 0.24, "HSE06": 0.18, "rev-vdW-DF2": 0.23}, {"member": "Sb", "r²SCAN+rVV10": 0.41, "HSE06": 0.34, "rev-vdW-DF2": 0.3}, {"member": "Ba", "r²SCAN+rVV10": -3.03, "HSE06": -2.9, "rev-vdW-DF2": -2.58}, {"member": "La", "note": "HSE06's value rests on elemental La, and a hybrid is poorly suited to a metal with partly filled d bands.", "r²SCAN+rVV10": -4.26, "HSE06": -4.34, "rev-vdW-DF2": -3.73}, {"member": "Ce", "note": "HSE06's value rests on elemental Ce, and a hybrid is poorly suited to a metal with partly filled d bands.", "r²SCAN+rVV10": -4.08, "HSE06": -5.0}, {"member": "Gd", "note": "The 4f electrons of Gd are held in the core, in the metal too, which may move all these values alike by some tenths of an eV. Its 4f electrons are held in the core.", "r²SCAN+rVV10": -4.15, "HSE06": -4.26, "rev-vdW-DF2": -3.6}, {"member": "Er", "note": "The 4f electrons of Er are held in the core, in the metal too, which may move all these values alike by some tenths of an eV. Its 4f electrons are held in the core.", "r²SCAN+rVV10": -4.09, "HSE06": -4.2, "rev-vdW-DF2": -3.57}, {"member": "Hf", "note": "HSE06's value rests on elemental Hf, and a hybrid is poorly suited to a metal with partly filled d bands.", "r²SCAN+rVV10": -3.06, "HSE06": -3.32, "rev-vdW-DF2": -2.68}, {"member": "Ta", "note": "HSE06's value rests on elemental Ta, and a hybrid is poorly suited to a metal with partly filled d bands.", "r²SCAN+rVV10": -1.0, "HSE06": -1.37, "rev-vdW-DF2": -0.82}, {"member": "Re", "r²SCAN+rVV10": 1.67, "rev-vdW-DF2": 1.94}, {"member": "Ir", "note": "HSE06's value rests on elemental Ir, and a hybrid is poorly suited to a metal with partly filled d bands.", "r²SCAN+rVV10": 1.25, "HSE06": 0.61, "rev-vdW-DF2": 1.27}, {"member": "Pt", "note": "HSE06's value rests on elemental Pt, and a hybrid is poorly suited to a metal with partly filled d bands.", "r²SCAN+rVV10": 1.15, "HSE06": 0.67, "rev-vdW-DF2": 1.01}, {"member": "Au", "r²SCAN+rVV10": 1.82, "HSE06": 1.57, "rev-vdW-DF2": 1.87}, {"member": "Pb", "r²SCAN+rVV10": -0.03, "HSE06": 0.04, "rev-vdW-DF2": 0.13}], "agreement": {"margin": 0.1, "all methods": {"on_each_member's_sign": {"agree": 38, "disagree": 3, "too_close_to_tell": 6}, "on_each_pair's_order": {"agree": 955, "disagree": 46, "too_close_to_tell": 76}}, "rev-vdW-DF2 against r²SCAN+rVV10": {"on_each_member's_sign": {"agree": 41, "disagree": 1, "too_close_to_tell": 4}, "on_each_pair's_order": {"agree": 949, "disagree": 17, "too_close_to_tell": 69}, "mean_difference": 0.214, "mean_absolute_difference_as_percent_of_the_mean_size": 17.5, "mean_absolute_difference_in_changes_between_members_as_percent_of_their_mean_size": 13.3}, "HSE06 against r²SCAN+rVV10": {"on_each_member's_sign": {"agree": 36, "disagree": 0, "too_close_to_tell": 7}, "on_each_pair's_order": {"agree": 834, "disagree": 20, "too_close_to_tell": 49}, "mean_difference": -0.232, "mean_absolute_difference_as_percent_of_the_mean_size": 16.0, "mean_absolute_difference_in_changes_between_members_as_percent_of_their_mean_size": 12.3}}}, {"quantity": "its charge with the Fermi level in mid-gap", "methods_and_checks": ["Each member is one guest atom in a supercell at one k-point, corrected for the cell's size, and usually by a larger cell in r²SCAN, which in narrow gaps has four. With VASP its structures were searched for in PBEsol and relaxed in r²SCAN, with rVV10 where that is named. The hybrids HSE06 and DD-RSH-CAM, in our DFT code, start mainly from those and from each other's, and r²SCAN's levels are set against HSE06's band edges, so the three aren't independent. Spin–orbit coupling is left out. Where an element has several sites, members may be on different ones. A value that isn't settled is left out, and the members' own records have further doubts. On 104 measured levels r²SCAN was 14% of the gap off on average, which passed our mark. It missed on 3d metals on a site and in Ge. On 105 measured levels HSE06 was 13% of the gap off on average, which passed our mark. It missed on 3d metals on a site, on interstitials and in Ge. On 98 measured levels DD-RSH-CAM was 16% of the gap off on average, which passed our mark. It missed on 3d metals on a site, on interstitials, in Ge, on single acceptors, on interstitial hydrogen and on 3d metals. The tests of the method as it's run here weren't blind: the calculation, and our rules for which values count, were refined after results on those cases had been seen, though nothing was fitted to them. In earlier blind tests against measurement, all three passed our mark on hydrogen and missed it on single donors, and r²SCAN passed it on 3d metals and missed it on single acceptors. In the tallies, a charge of 0 or two equal charges count as too close to tell."], "members": [{"member": "Li", "r²SCAN+rVV10": -2.0, "HSE06": -2.0, "DD-RSH-CAM": -2.0}, {"member": "Be", "r²SCAN+rVV10": -1.0, "HSE06": -1.0, "DD-RSH-CAM": -1.0}, {"member": "B", "r²SCAN+rVV10": 0.0, "HSE06": 0.0, "DD-RSH-CAM": 0.0}, {"member": "C", "r²SCAN+rVV10": 1.0, "HSE06": 1.0, "DD-RSH-CAM": 1.0}, {"member": "Na", "r²SCAN+rVV10": -2.0, "HSE06": -2.0, "DD-RSH-CAM": -2.0}, {"member": "Mg", "r²SCAN+rVV10": -1.0, "HSE06": -1.0, "DD-RSH-CAM": -1.0}, {"member": "Al", "r²SCAN+rVV10": 0.0, "HSE06": 0.0, "DD-RSH-CAM": 0.0}, {"member": "Si", "r²SCAN+rVV10": 1.0, "HSE06": 1.0, "DD-RSH-CAM": 1.0}, {"member": "P", "r²SCAN+rVV10": 0.0, "HSE06": 0.0, "DD-RSH-CAM": 0.0}, {"member": "K", "r²SCAN+rVV10": -2.0, "HSE06": -2.0, "DD-RSH-CAM": -2.0}, {"member": "Ca", "r²SCAN+rVV10": -1.0, "HSE06": -1.0, "DD-RSH-CAM": -1.0}, {"member": "Sc", "r²SCAN+rVV10": 0.0, "HSE06": 0.0, "DD-RSH-CAM": 0.0}, {"member": "Ti", "r²SCAN+rVV10": 1.0, "HSE06": 1.0, "DD-RSH-CAM": 0.0}, {"member": "V", "r²SCAN+rVV10": 0.0, "HSE06": 0.0, "DD-RSH-CAM": -1.0}, {"member": "Cr", "r²SCAN+rVV10": 0.0, "HSE06": 0.0, "DD-RSH-CAM": 0.0}, {"member": "Mn", "r²SCAN+rVV10": -1.0}, {"member": "Fe", "r²SCAN+rVV10": 0.0, "HSE06": -1.0, "DD-RSH-CAM": -1.0}, {"member": "Co", "r²SCAN+rVV10": -1.0}, {"member": "Ni", "r²SCAN+rVV10": -1.0}, {"member": "Cu", "r²SCAN+rVV10": -2.0, "HSE06": -2.0}, {"member": "Zn", "r²SCAN+rVV10": -1.0, "HSE06": -1.0, "DD-RSH-CAM": -1.0}, {"member": "Ga", "r²SCAN+rVV10": 0.0, "HSE06": 0.0, "DD-RSH-CAM": 0.0}, {"member": "Ge", "r²SCAN+rVV10": -1.0, "HSE06": -1.0, "DD-RSH-CAM": -1.0}, {"member": "As", "r²SCAN+rVV10": 0.0, "HSE06": 0.0, "DD-RSH-CAM": 0.0}, {"member": "Sr", "r²SCAN+rVV10": -1.0, "HSE06": -1.0, "DD-RSH-CAM": -1.0}, {"member": "Y", "r²SCAN+rVV10": 0.0, "HSE06": 0.0, "DD-RSH-CAM": 0.0}, {"member": "Zr", "r²SCAN+rVV10": 1.0, "HSE06": 1.0, "DD-RSH-CAM": 1.0}, {"member": "Nb", "r²SCAN+rVV10": 2.0, "HSE06": 2.0, "DD-RSH-CAM": 2.0}, {"member": "Mo", "r²SCAN+rVV10": 0.0, "HSE06": 0.0, "DD-RSH-CAM": 0.0}, {"member": "Rh", "r²SCAN+rVV10": 0.0, "HSE06": 0.0, "DD-RSH-CAM": 0.0}, {"member": "Pd", "r²SCAN+rVV10": 0.0, "HSE06": -1.0, "DD-RSH-CAM": -1.0}, {"member": "Ag", "r²SCAN+rVV10": -2.0, "HSE06": -2.0, "DD-RSH-CAM": -2.0}, {"member": "In", "r²SCAN+rVV10": 0.0, "HSE06": 0.0, "DD-RSH-CAM": 0.0}, {"member": "Sn", "r²SCAN+rVV10": 1.0, "HSE06": 1.0, "DD-RSH-CAM": 1.0}, {"member": "Sb", "r²SCAN+rVV10": 0.0, "HSE06": 0.0, "DD-RSH-CAM": 0.0}, {"member": "Ba", "r²SCAN+rVV10": -1.0, "HSE06": -1.0, "DD-RSH-CAM": -1.0}, {"member": "La", "r²SCAN+rVV10": 0.0, "HSE06": 0.0, "DD-RSH-CAM": 0.0}, {"member": "Ce", "r²SCAN+rVV10": 0.0, "HSE06": 0.0, "DD-RSH-CAM": 0.0}, {"member": "Gd", "note": "Its 4f electrons are held in the core.", "r²SCAN+rVV10": 0.0, "HSE06": 0.0, "DD-RSH-CAM": 0.0}, {"member": "Er", "note": "Its 4f electrons are held in the core.", "r²SCAN+rVV10": 0.0, "HSE06": 0.0, "DD-RSH-CAM": 0.0}, {"member": "Hf", "r²SCAN+rVV10": 1.0, "HSE06": 1.0, "DD-RSH-CAM": 1.0}, {"member": "Ta", "r²SCAN+rVV10": 2.0, "HSE06": 2.0, "DD-RSH-CAM": 2.0}, {"member": "Re", "r²SCAN+rVV10": 1.0}, {"member": "Ir", "r²SCAN+rVV10": 0.0, "HSE06": 0.0, "DD-RSH-CAM": 0.0}, {"member": "Pt", "r²SCAN+rVV10": 1.0, "HSE06": 1.0, "DD-RSH-CAM": 1.0}, {"member": "Au", "r²SCAN+rVV10": -2.0, "HSE06": -2.0}, {"member": "Pb", "r²SCAN+rVV10": -1.0, "HSE06": -1.0, "DD-RSH-CAM": -1.0}], "agreement": {"all methods": {"on_each_member's_sign": {"agree": 22, "disagree": 0, "too_close_to_tell": 21}, "on_each_pair's_order": {"agree": 607, "disagree": 0, "too_close_to_tell": 296}}, "HSE06 against r²SCAN+rVV10": {"on_each_member's_sign": {"agree": 23, "disagree": 0, "too_close_to_tell": 20}, "on_each_pair's_order": {"agree": 632, "disagree": 0, "too_close_to_tell": 271}, "mean_difference": -0.0465, "mean_absolute_difference_as_percent_of_the_mean_size": 6.5, "mean_absolute_difference_in_changes_between_members_as_percent_of_their_mean_size": 8.1}, "DD-RSH-CAM against r²SCAN+rVV10": {"on_each_member's_sign": {"agree": 20, "disagree": 0, "too_close_to_tell": 21}, "on_each_pair's_order": {"agree": 533, "disagree": 0, "too_close_to_tell": 287}, "mean_difference": -0.0976, "mean_absolute_difference_as_percent_of_the_mean_size": 14.8, "mean_absolute_difference_in_changes_between_members_as_percent_of_their_mean_size": 17.2}}}, {"quantity": "the distance from the guest to its nearest atom at that charge, in Å", "methods_and_checks": ["It is VASP's, in the first supercell, after a search in PBEsol, and wasn't checked against measurement. Each functional relaxes from the last one's structure, and stops once it's predicted to gain under 8 meV more (16 in r²SCAN, after its first step), so distances may be a few hundredths of an Å off its own minimum, or still the last one's."], "members": [{"member": "Li", "r²SCAN+rVV10": 2.72}, {"member": "Be", "r²SCAN+rVV10": 2.19}, {"member": "B", "r²SCAN+rVV10": 1.97}, {"member": "C", "r²SCAN+rVV10": 1.86}, {"member": "Na", "r²SCAN+rVV10": 2.91}, {"member": "Mg", "r²SCAN+rVV10": 2.71}, {"member": "Al", "r²SCAN+rVV10": 2.56}, {"member": "Si", "r²SCAN+rVV10": 2.3}, {"member": "P", "r²SCAN+rVV10": 2.35}, {"member": "K", "r²SCAN+rVV10": 3.1}, {"member": "Ca", "r²SCAN+rVV10": 2.91}, {"member": "Sc", "r²SCAN+rVV10": 2.73}, {"member": "Ti", "r²SCAN+rVV10": 2.55}, {"member": "V", "r²SCAN+rVV10": 2.59}, {"member": "Cr", "r²SCAN+rVV10": 2.57}, {"member": "Mn", "r²SCAN+rVV10": 2.68}, {"member": "Fe", "r²SCAN+rVV10": 2.52}, {"member": "Co", "r²SCAN+rVV10": 2.44}, {"member": "Ni", "r²SCAN+rVV10": 2.57}, {"member": "Cu", "r²SCAN+rVV10": 2.35}, {"member": "Zn", "r²SCAN+rVV10": 2.41}, {"member": "Ga", "r²SCAN+rVV10": 2.45}, {"member": "Ge", "r²SCAN+rVV10": 2.68}, {"member": "As", "r²SCAN+rVV10": 2.51}, {"member": "Sr", "r²SCAN+rVV10": 3.02}, {"member": "Y", "r²SCAN+rVV10": 2.86}, {"member": "Zr", "r²SCAN+rVV10": 2.69}, {"member": "Nb", "r²SCAN+rVV10": 2.54}, {"member": "Mo", "r²SCAN+rVV10": 2.64}, {"member": "Rh", "r²SCAN+rVV10": 2.52}, {"member": "Pd", "r²SCAN+rVV10": 2.54}, {"member": "Ag", "r²SCAN+rVV10": 2.59}, {"member": "In", "r²SCAN+rVV10": 2.73}, {"member": "Sn", "r²SCAN+rVV10": 2.7}, {"member": "Sb", "r²SCAN+rVV10": 2.74}, {"member": "Ba", "r²SCAN+rVV10": 3.13}, {"member": "La", "r²SCAN+rVV10": 2.98}, {"member": "Ce", "r²SCAN+rVV10": 2.91}, {"member": "Gd", "note": "Its 4f electrons are held in the core.", "r²SCAN+rVV10": 2.88}, {"member": "Er", "note": "Its 4f electrons are held in the core.", "r²SCAN+rVV10": 2.83}, {"member": "Hf", "r²SCAN+rVV10": 2.67}, {"member": "Ta", "r²SCAN+rVV10": 2.54}, {"member": "Re", "r²SCAN+rVV10": 2.56}, {"member": "Ir", "r²SCAN+rVV10": 2.53}, {"member": "Pt", "r²SCAN+rVV10": 2.54}, {"member": "Au", "r²SCAN+rVV10": 2.51}, {"member": "Pb", "r²SCAN+rVV10": 2.95}]}]}